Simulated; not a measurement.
{"formula": "AuGaCl5", "space_group": "C2/c", "property": "electric field gradients and quadrupole couplings", "method": {"name": "r²SCAN+rVV10", "program": "dft", "known_error": "These runs use's own PAW data, which differ from the ground state's."}, "notes": ["The gradients are for atoms at rest. Vzz is the tensor's principal value of largest size. A coupling is the size of eQVzz/h, for the isotope's tabulated quadrupole moment Q (Stone, IAEA, INDC(NDS)-0833, 2021). A site's number counts its element's sites in the structure's order.", "Spin–orbit coupling is left out, which can move the gradients at and beside Au. In our tests it moved some heavy elements' by next to nothing, and Bi's in Bi₂Se₃ by over half."], "caution": "Some of these results are doubtful; see the notes after them.", "values": {"sites": {"Au": {"Vzz_1e21_V_per_m2": 11.6, "asymmetry": 0.92, "Vzz_axis": "at 89° to its shortest bond (to Cl)", "isotope": "197Au", "quadrupole_coupling_size_MHz": 153, "highest_NQR_line_MHz": 86.7}, "Ga": {"Vzz_1e21_V_per_m2": 8.24, "asymmetry": 0.95, "isotope": "69Ga", "quadrupole_coupling_size_MHz": 34.1, "highest_NQR_line_MHz": 19.4}, "Cl1": {"Vzz_1e21_V_per_m2": 33.7, "asymmetry": 0.09, "isotope": "35Cl", "quadrupole_coupling_size_MHz": 66.6, "highest_NQR_line_MHz": 33.3}, "Cl2": {"Vzz_1e21_V_per_m2": -20.2, "asymmetry": 0.74, "isotope": "35Cl", "quadrupole_coupling_size_MHz": 39.8, "highest_NQR_line_MHz": 21.7}, "Cl3": {"Vzz_1e21_V_per_m2": 20.5, "asymmetry": 0.06, "isotope": "35Cl", "quadrupole_coupling_size_MHz": 40.4, "highest_NQR_line_MHz": 20.2}}}, "structure": {"cell": {"a": 8.95, "b": 9.998, "c": 9.004, "beta": 113.62}, "sites": [["Au", "4c", 0.25, 0.25, 0], ["Ga", "4e", 0, 0.1914, 0.25], ["Cl", "4e", 0, 0.7204, 0.25], ["Cl", "8f", 0.1161, 0.3495, 0.1494], ["Cl", "8f", 0.1674, 0.0798, 0.448]], "relaxed_in": "r²SCAN+rVV10", "starting_structure": "a calculated one from the Alexandria database"}, "ground_state": {"method": "r²SCAN+rVV10", "program": "dft", "energy_above_hull_meV_per_atom": 35, "magnetic_order": "none"}, "notes_on_the_results": {"notes": ["By Löwdin's projections in the DFT code, Au's d orbitals hold 9.47 electrons, and dxy + dx²−y² − (dxz + dyz)/2 − dz² is −0.26, with z along the axis of Vzz. These counts move charge from anions to cations, so they compare only between sites with like neighbours, and to about 0.03 electron. A positive imbalance makes Vzz more positive, but uneven p orbitals, which aren't counted, often outweigh it.", "The gradient at Au is less sure than the known error says. Those of linear gold(I) were 11 to 38% too small, and those of square-planar gold(III) up to 1.9 mm/s off, most of all where the measured one is near zero.", "At Ga, Cl1, Cl2 and Cl3, a coarser mesh of k-points may change the gradient by up to a quarter, or by 0.04 × 10²¹ V/m² where it is small.", "Where the asymmetry is near 1, Vzz's sign and axis say little.", "The remaining notes are on the crystal's structure and ground state.", "The ground state's bands, in r²SCAN+rVV10, touch or overlap only slightly, and that functional can close a real gap."]}, "run_times": {"this_property": ["r²SCAN+rVV10 single point with electric field gradients (14 atoms, 600 k-points): 89 s on 4 vCPUs (Intel Xeon).", "r²SCAN+rVV10 single point with electric field gradients on a coarser k-mesh as a check (14 atoms, 240 k-points): 49 s on 4 vCPUs (Intel Xeon).", "r²SCAN+rVV10 single point (14 atoms, 240 k-points): 27 s on 16 vCPUs (Intel Xeon).", "Together these used 16 vCPU-minutes."]}}